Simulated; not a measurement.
{"material": "amorphous La₀.₉Hf₀.₁O₁.₅₅ on SiGe", "family": "amorphous insulators on silicon, germanium and other cubic channels", "design": {"channel": "SiGe", "host": "La", "guest": "Hf", "share": 0.1, "nitrogen": 0}, "what": "one periodic stack of partly crystallised La₀.₉Hf₀.₁O₁.₅₅ and SiGe(001), with two interfaces", "formula": "Hf4La36Ge44O78Si44", "method": "A stack is periodic, with two abrupt interfaces on SiGe(001), and has no native oxide, interlayer, hydrogen or fixed charge. The insulator has just enough extra anions to take the electrons of the faces' cut bonds. The channel is an unstrained, ordered cell of eight atoms, and not a random alloy. The insulator was melted and quenched between the faces by the learned potential PET-MAD, with every mass set to 25 u, under restraints that keep the channel whole, its back bonds free of anions, the anions apart and the film unpolarised. Then r²SCAN relaxed it for up to about eight steps at one k-point, with the channel's inner planes held, and lined up the two sides by the potentials at their atoms. The insulator's edges are medians over 6 cells of the glass alone, which PET-MAD quenched and r²SCAN relaxed. They are from PBE0 with 1/ε∞ of exact exchange, in one snapshot of PET-MAD's zero-point and 300 K vibrations. The channel's edges are HSE06's at r²SCAN's lattice, with the valence edge raised as spin–orbit coupling raises r²SCAN's. The code is our DFT code, but for the channel's lattice and spin–orbit shift and the glass's ε∞, which are VASP's.", "check_against_measurements": {"summary": "This method failed its check, against internal photoemission from one group on 12 channels and photoemission from seven groups on silicon. Between channels, a change in the insulator's conduction edge over the channel's valence edge was 0.68 eV off (root mean square), where 0.5 was allowed and predicting no change gives 0.70. A change of insulator was 0.69 eV off for electrons, against 0.64, and 0.87 for holes, against 0.92. Without silica, both were about twice as far off as predicting no change. Against internal photoemission, the conduction edges of insulators other than silica lay 0.5 eV too low on silicon, on average, and 0.5 eV too high on germanium. Barriers for holes were 0.7 eV too high on average, and Al₂O₃'s and HfO₂'s on silicon 0.9 to 2.3 eV too high. Nine of the alloy channels weren't compared, SiGe among them. The channel's gap, which the barrier for electrons subtracts, is unchecked, as are the density, the permittivity and the bonds.", "properties": {}}, "caveats": ["The potential feels no long-range field, and it sets where the ions near the interface end up, and so the interface's dipole. Melting eight pairs again in r²SCAN moved their mean barriers by up to 0.7 eV, and the standard errors leave that out.", "A stack has a gap if r²SCAN gives it over 0.3 eV at its one k-point. The others are averaged in, and the mean is unsound if they are the majority.", "By our own rule, a cell is partly crystallised if its cations' strongest Bragg peak is over half a perfect crystal's. Glassy ones have 0.15 to 0.4 of it, and some lie between.", "The hybrid's gaps of these glasses can miss those of real films by about 2 eV either way. Silica's is 9.9 eV against a measured 8.9 (Afanas'ev and Stesmans, 2000)."], "this_stack": {"electron_barrier_ev": 1.895, "hole_barrier_ev": 2.382, "r2scan_gap_at_one_k_point_ev": 0.841}, "mean_of_all_stacks": {"electron_barrier_ev": 2.165, "hole_barrier_ev": 2.112, "percent_with_a_gap": 80.0}, "partly_crystallised": true, "strongest_bragg_peak_of_the_cations": 0.512, "mean_atom_of_the_channel_faces": {"bonds_to_insulator_anions": 2.062, "bonds_to_insulator_cations": 0.0, "bonds_along_the_face": 0.0, "share_with_under_four_bonds": 0.0}, "largest_force_left_ev_angstrom": 0.083, "quench_ps": 14.1, "structure_from_learned_potential": {"lattice_angstrom": [[11.106, 0.0, 0.0], [0.0, 11.106, 0.0], [0.0, 0.0, 31.904]], "sites_fractional": [["Si", 0.9849, 0.9701, 0.4324], ["Ge", 0.2752, 0.2478, 0.4316], ["Si", 0.0578, 0.4716, 0.4553], ["Ge", 0.2187, 0.7272, 0.4344], ["Si", 0.5268, 0.0026, 0.4338], ["Ge", 0.7269, 0.2261, 0.4368], ["Si", 0.4828, 0.474, 0.4374], ["Ge", 0.7876, 0.755, 0.4402], ["Si", 0.1201, 0.3669, 0.3948], ["Ge", 0.3917, 0.1116, 0.3893], ["Si", 0.1145, 0.865, 0.3882], ["Ge", 0.3804, 0.6207, 0.3947], ["Si", 0.6212, 0.3735, 0.3928], ["Ge", 0.877, 0.118, 0.3929], ["Si", 0.6337, 0.8616, 0.3946], ["Ge", 0.9016, 0.6019, 0.3957], ["Si", 0.9997, 0.2474, 0.3497], ["Ge", 0.2459, 0.9969, 0.3486], ["Si", 0.9939, 0.7407, 0.3469], ["Ge", 0.2441, 0.4984, 0.3503], ["Si", 0.5047, 0.2495, 0.3475], ["Ge", 0.7448, 0.996, 0.3488], ["Si", 0.5037, 0.7482, 0.3501], ["Ge", 0.7497, 0.5049, 0.3506], ["Si", 0.1223, 0.125, 0.3046], ["Ge", 0.3778, 0.375, 0.3046], ["Si", 0.1223, 0.625, 0.3046], ["Ge", 0.3778, 0.875, 0.3046], ["Si", 0.6223, 0.125, 0.3046], ["Ge", 0.8778, 0.375, 0.3046], ["Si", 0.6223, 0.625, 0.3046], ["Ge", 0.8778, 0.875, 0.3046], ["Si", 0.0027, 0.0, 0.2611], ["Ge", 0.2472, 0.25, 0.2611], ["Si", 0.0027, 0.5, 0.2611], ["Ge", 0.2472, 0.75, 0.2611], ["Si", 0.5027, 0.0, 0.2611], ["Ge", 0.7472, 0.25, 0.2611], ["Si", 0.5027, 0.5, 0.2611], ["Ge", 0.7472, 0.75, 0.2611], ["Si", 0.1223, 0.375, 0.2176], ["Ge", 0.3778, 0.125, 0.2176], ["Si", 0.1223, 0.875, 0.2176], ["Ge", 0.3778, 0.625, 0.2176], ["Si", 0.6223, 0.375, 0.2176], ["Ge", 0.8778, 0.125, 0.2176], ["Si", 0.6223, 0.875, 0.2176], ["Ge", 0.8778, 0.625, 0.2176], ["Si", 0.0027, 0.25, 0.1741], ["Ge", 0.2472, 0.0, 0.1741], ["Si", 0.0027, 0.75, 0.1741], ["Ge", 0.2472, 0.5, 0.1741], ["Si", 0.5027, 0.25, 0.1741], ["Ge", 0.7472, 0.0, 0.1741], ["Si", 0.5027, 0.75, 0.1741], ["Ge", 0.7472, 0.5, 0.1741], ["Si", 0.1223, 0.125, 0.1305], ["Ge", 0.3778, 0.375, 0.1305], ["Si", 0.1223, 0.625, 0.1305], ["Ge", 0.3778, 0.875, 0.1305], ["Si", 0.6223, 0.125, 0.1305], ["Ge", 0.8778, 0.375, 0.1305], ["Si", 0.6223, 0.625, 0.1305], ["Ge", 0.8778, 0.875, 0.1305], ["Si", 0.0045, 0.0014, 0.0875], ["Ge", 0.2465, 0.251, 0.0866], ["Si", 0.0064, 0.4979, 0.0859], ["Ge", 0.2466, 0.7499, 0.0855], ["Si", 0.5037, 0.0026, 0.0863], ["Ge", 0.7498, 0.2474, 0.0849], ["Si", 0.5031, 0.5003, 0.0868], ["Ge", 0.7489, 0.7495, 0.0881], ["Si", 0.1221, 0.3713, 0.0404], ["Ge", 0.3826, 0.1325, 0.0432], ["Si", 0.1177, 0.8762, 0.043], ["Ge", 0.3833, 0.6289, 0.0425], ["Si", 0.6192, 0.3731, 0.0426], ["Ge", 0.8964, 0.1326, 0.0419], ["Si", 0.6301, 0.8799, 0.0447], ["Ge", 0.8851, 0.6299, 0.0451], ["Si", 0.0299, 0.2328, 0.9917], ["Ge", 0.2401, 0.0146, 0.003], ["Si", 0.9806, 0.7703, 0.9993], ["Ge", 0.265, 0.488, 0.9996], ["Si", 0.4792, 0.2742, 0.997], ["Ge", 0.7792, 0.99, 0.0025], ["Si", 0.5307, 0.7379, 0.0028], ["Ge", 0.7427, 0.5145, 0.0042], ["O", 0.6698, 0.4393, 0.5828], ["La", 0.3293, 0.3692, 0.5254], ["O", 0.1328, 0.4131, 0.4955], ["O", 0.1251, 0.9079, 0.8937], ["O", 0.6023, 0.4189, 0.8856], ["O", 0.3466, 0.2298, 0.7755], ["O", 0.8915, 0.5576, 0.739], ["O", 0.2677, 0.1889, 0.484], ["O", 0.1682, 0.2308, 0.6996], ["O", 0.6182, 0.107, 0.4545], ["O", 0.9755, 0.7816, 0.5511], ["O", 0.6863, 0.8534, 0.8891], ["O", 0.1629, 0.9668, 0.7467], ["La", 0.222, 0.0906, 0.9016], ["O", 0.6788, 0.3257, 0.7896], ["La", 0.1303, 0.896, 0.8188], ["O", 0.4191, 0.0303, 0.8761], ["O", 0.749, 0.72, 0.4944], ["La", 0.2041, 0.7538, 0.7134], ["O", 0.0566, 0.0339, 0.4708], ["O", 0.1361, 0.1324, 0.9788], ["La", 0.3182, 0.0931, 0.7209], ["O", 0.444, 0.628, 0.8942], ["O", 0.4926, 0.7914, 0.958], ["La", 0.2617, 0.7426, 0.9118], ["La", 0.5297, 0.7394, 0.7347], ["La", 0.4338, 0.7247, 0.5161], ["O", 0.8121, 0.8981, 0.7349], ["O", 0.308, 0.9631, 0.9566], ["O", 0.7816, 0.4801, 0.9519], ["O", 0.3537, 0.6505, 0.7559], ["La", 0.5031, 0.1697, 0.8255], ["La", 0.3729, 0.4281, 0.7342], ["O", 0.9216, 0.8543, 0.826], ["Hf", 0.7992, 0.8119, 0.5554], ["O", 0.9698, 0.2888, 0.9504], ["O", 0.6226, 0.7261, 0.6669], ["La", 0.725, 0.2757, 0.924], ["O", 0.3872, 0.8707, 0.7022], ["La", 0.5174, 0.2911, 0.62], ["O", 0.4024, 0.9021, 0.554], ["La", 0.5586, 0.0621, 0.5339], ["O", 0.0022, 0.3824, 0.6429], ["La", 0.3861, 0.433, 0.8993], ["O", 0.0881, 0.1218, 0.8381], ["O", 0.3793, 0.3755, 0.9816], ["La", 0.0606, 0.8868, 0.6158], ["La", 0.6429, 0.6455, 0.9114], ["O", 0.6581, 0.7112, 0.7941], ["La", 0.7129, 0.9016, 0.8116], ["O", 0.773, 0.9899, 0.5457], ["La", 0.1836, 0.3025, 0.8193], ["O", 0.9008, 0.5086, 0.5653], ["O", 0.095, 0.057, 0.5614], ["La", 0.8369, 0.7257, 0.694], ["O", 0.5705, 0.0686, 0.6089], ["O", 0.7106, 0.1599, 0.8641], ["O", 0.9298, 0.5004, 0.4788], ["O", 0.0316, 0.7075, 0.9577], ["Hf", 0.6329, 0.5975, 0.622], ["O", 0.8779, 0.8677, 0.9817], ["O", 0.2506, 0.7896, 0.4856], ["O", 0.5702, 0.5166, 0.7385], ["La", 0.8584, 0.2398, 0.8165], ["La", 0.236, 0.9962, 0.5105], ["O", 0.1757, 0.4609, 0.7722], ["La", 0.7436, 0.487, 0.5134], ["O", 0.8824, 0.228, 0.5818], ["O", 0.477, 0.519, 0.6333], ["O", 0.2851, 0.3456, 0.5981], ["O", 0.1178, 0.612, 0.4553], ["La", 0.9738, 0.0301, 0.7225], ["O", 0.9773, 0.0612, 0.6513], ["O", 0.7737, 0.5262, 0.6532], ["La", 0.4095, 0.9069, 0.6299], ["O", 0.8326, 0.8515, 0.6156], ["La", 0.043, 0.4096, 0.7157], ["O", 0.2968, 0.5885, 0.5459], ["O", 0.9515, 0.4051, 0.8424], ["O", 0.7733, 0.2702, 0.4885], ["O", 0.5262, 0.5257, 0.483], ["La", 0.2754, 0.5505, 0.6225], ["Hf", 0.2583, 0.6021, 0.8106], ["La", 0.9317, 0.6259, 0.8096], ["O", 0.5334, 0.2172, 0.9545], ["O", 0.4051, 0.4753, 0.813], ["La", 0.7794, 0.0736, 0.6235], ["O", 0.2845, 0.7583, 0.8414], ["La", 0.5485, 0.98, 0.9256], ["O", 0.6307, 0.6328, 0.9902], ["La", 0.0672, 0.6032, 0.5325], ["O", 0.3208, 0.2539, 0.8702], ["O", 0.2239, 0.5332, 0.9484], ["La", 0.9203, 0.8239, 0.8991], ["La", 0.6042, 0.5097, 0.8146], ["O", 0.8828, 0.8841, 0.4541], ["O", 0.2362, 0.7651, 0.6297], ["O", 0.1164, 0.7033, 0.7821], ["La", 0.0158, 0.5073, 0.9068], ["O", 0.214, 0.5338, 0.689], ["O", 0.2721, 0.0484, 0.6431], ["La", 0.9274, 0.1345, 0.521], ["O", 0.906, 0.2359, 0.7451], ["O", 0.3788, 0.3726, 0.4482], ["Hf", 0.8448, 0.392, 0.612], ["O", 0.4974, 0.2914, 0.6937], ["O", 0.0577, 0.6771, 0.8729], ["La", 0.1317, 0.2069, 0.6267], ["O", 0.4614, 0.9457, 0.4749], ["O", 0.7342, 0.0612, 0.956], ["O", 0.4835, 0.2402, 0.5466], ["O", 0.2055, 0.4907, 0.8609], ["O", 0.0195, 0.8199, 0.6835], ["O", 0.7308, 0.2725, 0.6473], ["La", 0.6966, 0.3628, 0.7165], ["O", 0.8245, 0.6297, 0.875], ["O", 0.557, 0.0132, 0.7867], ["O", 0.6472, 0.7068, 0.5708]]}, "structure_after_r2scan": {"lattice_angstrom": [[11.106, 0.0, 0.0], [0.0, 11.106, 0.0], [0.0, 0.0, 31.904]], "sites_fractional": [["Si", 0.9837, 0.9712, 0.4314], ["Ge", 0.2788, 0.2469, 0.4311], ["Si", 0.058, 0.471, 0.4534], ["Ge", 0.2189, 0.7288, 0.4333], ["Si", 0.5281, 0.0003, 0.4326], ["Ge", 0.7255, 0.2268, 0.4352], ["Si", 0.4807, 0.4769, 0.436], ["Ge", 0.7896, 0.7521, 0.4384], ["Si", 0.1231, 0.3627, 0.3947], ["Ge", 0.3924, 0.1101, 0.3885], ["Si", 0.1141, 0.8651, 0.3876], ["Ge", 0.3797, 0.6237, 0.3938], ["Si", 0.621, 0.3745, 0.3922], ["Ge", 0.8765, 0.1196, 0.3923], ["Si", 0.6356, 0.859, 0.3939], ["Ge", 0.9035, 0.5989, 0.3942], ["Si", 0.9996, 0.2477, 0.3491], ["Ge", 0.2455, 0.9963, 0.348], ["Si", 0.9925, 0.7409, 0.3463], ["Ge", 0.2441, 0.4974, 0.3501], ["Si", 0.504, 0.2495, 0.3471], ["Ge", 0.7451, 0.9958, 0.3483], ["Si", 0.5035, 0.7489, 0.3492], ["Ge", 0.7494, 0.5045, 0.3496], ["Si", 0.1223, 0.125, 0.3046], ["Ge", 0.3778, 0.375, 0.3046], ["Si", 0.1223, 0.625, 0.3046], ["Ge", 0.3778, 0.875, 0.3046], ["Si", 0.6223, 0.125, 0.3046], ["Ge", 0.8778, 0.375, 0.3046], ["Si", 0.6223, 0.625, 0.3046], ["Ge", 0.8778, 0.875, 0.3046], ["Si", 0.0027, 0.0, 0.2611], ["Ge", 0.2472, 0.25, 0.2611], ["Si", 0.0027, 0.5, 0.2611], ["Ge", 0.2472, 0.75, 0.2611], ["Si", 0.5027, 0.0, 0.2611], ["Ge", 0.7472, 0.25, 0.2611], ["Si", 0.5027, 0.5, 0.2611], ["Ge", 0.7472, 0.75, 0.2611], ["Si", 0.1223, 0.375, 0.2176], ["Ge", 0.3778, 0.125, 0.2176], ["Si", 0.1223, 0.875, 0.2176], ["Ge", 0.3778, 0.625, 0.2176], ["Si", 0.6223, 0.375, 0.2176], ["Ge", 0.8778, 0.125, 0.2176], ["Si", 0.6223, 0.875, 0.2176], ["Ge", 0.8778, 0.625, 0.2176], ["Si", 0.0027, 0.25, 0.1741], ["Ge", 0.2472, 0.0, 0.1741], ["Si", 0.0027, 0.75, 0.1741], ["Ge", 0.2472, 0.5, 0.1741], ["Si", 0.5027, 0.25, 0.1741], ["Ge", 0.7472, 0.0, 0.1741], ["Si", 0.5027, 0.75, 0.1741], ["Ge", 0.7472, 0.5, 0.1741], ["Si", 0.1223, 0.125, 0.1305], ["Ge", 0.3778, 0.375, 0.1305], ["Si", 0.1223, 0.625, 0.1305], ["Ge", 0.3778, 0.875, 0.1305], ["Si", 0.6223, 0.125, 0.1305], ["Ge", 0.8778, 0.375, 0.1305], ["Si", 0.6223, 0.625, 0.1305], ["Ge", 0.8778, 0.875, 0.1305], ["Si", 0.0026, 0.0028, 0.0874], ["Ge", 0.2457, 0.2517, 0.0868], ["Si", 0.0045, 0.4988, 0.0861], ["Ge", 0.2455, 0.751, 0.086], ["Si", 0.5022, 0.0033, 0.0866], ["Ge", 0.7488, 0.2483, 0.0852], ["Si", 0.5009, 0.5014, 0.0871], ["Ge", 0.7479, 0.7501, 0.0879], ["Si", 0.1208, 0.3723, 0.0405], ["Ge", 0.3799, 0.1316, 0.0431], ["Si", 0.1157, 0.8757, 0.043], ["Ge", 0.3804, 0.6297, 0.0426], ["Si", 0.6161, 0.3724, 0.0431], ["Ge", 0.893, 0.1336, 0.0413], ["Si", 0.6272, 0.8805, 0.0445], ["Ge", 0.8826, 0.6288, 0.0446], ["Si", 0.029, 0.2346, 0.9916], ["Ge", 0.2369, 0.0142, 0.0028], ["Si", 0.977, 0.771, 0.9994], ["Ge", 0.2633, 0.4886, 0.9998], ["Si", 0.4753, 0.2747, 0.9974], ["Ge", 0.775, 0.9913, 0.002], ["Si", 0.5281, 0.737, 0.0031], ["Ge", 0.7387, 0.5127, 0.0045], ["O", 0.6685, 0.4535, 0.5811], ["La", 0.328, 0.3767, 0.5245], ["O", 0.1317, 0.4127, 0.4937], ["O", 0.116, 0.9136, 0.8937], ["O", 0.5966, 0.4184, 0.8854], ["O", 0.3396, 0.2375, 0.7741], ["O", 0.8723, 0.555, 0.7383], ["O", 0.2719, 0.1896, 0.4835], ["O", 0.1434, 0.224, 0.7004], ["O", 0.6185, 0.1071, 0.452], ["O", 0.9679, 0.7861, 0.55], ["O", 0.6788, 0.8535, 0.8891], ["O", 0.1531, 0.9692, 0.7444], ["La", 0.2175, 0.0938, 0.9013], ["O", 0.667, 0.3403, 0.7886], ["La", 0.118, 0.902, 0.8183], ["O", 0.4125, 0.0314, 0.8766], ["O", 0.7503, 0.7179, 0.4926], ["La", 0.1948, 0.7624, 0.7127], ["O", 0.0526, 0.0355, 0.4702], ["O", 0.1343, 0.1334, 0.9792], ["La", 0.3142, 0.0978, 0.7203], ["O", 0.4419, 0.6301, 0.89], ["O", 0.4881, 0.7875, 0.958], ["La", 0.2514, 0.7475, 0.9104], ["La", 0.519, 0.7556, 0.7357], ["La", 0.4317, 0.7305, 0.5171], ["O", 0.8099, 0.9183, 0.7335], ["O", 0.3034, 0.9619, 0.9563], ["O", 0.776, 0.4751, 0.9525], ["O", 0.3433, 0.6643, 0.7568], ["La", 0.4911, 0.1708, 0.8247], ["La", 0.3667, 0.4373, 0.734], ["O", 0.91, 0.8598, 0.8269], ["Hf", 0.7911, 0.819, 0.5537], ["O", 0.9712, 0.2901, 0.9499], ["O", 0.6062, 0.7391, 0.6653], ["La", 0.7156, 0.2768, 0.9222], ["O", 0.38, 0.8847, 0.7018], ["La", 0.5022, 0.2911, 0.6216], ["O", 0.3969, 0.9107, 0.5534], ["La", 0.5555, 0.0711, 0.5326], ["O", 0.9977, 0.3901, 0.6413], ["La", 0.3773, 0.4375, 0.8987], ["O", 0.0921, 0.1225, 0.8369], ["O", 0.3761, 0.3756, 0.9814], ["La", 0.0473, 0.8838, 0.6143], ["La", 0.6364, 0.6454, 0.9117], ["O", 0.6666, 0.7191, 0.7921], ["La", 0.7037, 0.912, 0.8129], ["O", 0.7697, 0.9968, 0.5433], ["La", 0.1767, 0.3082, 0.8187], ["O", 0.9001, 0.5136, 0.5631], ["O", 0.0934, 0.0639, 0.5615], ["La", 0.8225, 0.7383, 0.6961], ["O", 0.57, 0.0742, 0.6074], ["O", 0.6979, 0.1577, 0.8609], ["O", 0.9285, 0.4981, 0.4758], ["O", 0.0263, 0.7095, 0.9572], ["Hf", 0.6245, 0.6095, 0.6204], ["O", 0.8737, 0.8681, 0.9825], ["O", 0.2471, 0.7942, 0.4839], ["O", 0.5603, 0.5332, 0.7384], ["La", 0.8412, 0.2549, 0.8148], ["La", 0.2324, 0.9991, 0.5107], ["O", 0.1635, 0.4669, 0.7713], ["La", 0.7394, 0.4885, 0.5127], ["O", 0.8718, 0.2391, 0.5798], ["O", 0.4707, 0.528, 0.6304], ["O", 0.28, 0.354, 0.5969], ["O", 0.1184, 0.6115, 0.4526], ["La", 0.972, 0.0537, 0.7214], ["O", 0.976, 0.0623, 0.6489], ["O", 0.767, 0.5407, 0.6517], ["La", 0.4123, 0.9172, 0.6298], ["O", 0.8212, 0.8572, 0.6136], ["La", 0.0338, 0.4197, 0.7146], ["O", 0.2891, 0.5937, 0.5445], ["O", 0.9399, 0.4141, 0.8422], ["O", 0.7686, 0.2729, 0.4866], ["O", 0.5221, 0.529, 0.4818], ["La", 0.2684, 0.559, 0.6217], ["Hf", 0.2429, 0.6089, 0.8099], ["La", 0.9158, 0.6334, 0.8091], ["O", 0.5301, 0.2167, 0.9551], ["O", 0.3915, 0.4815, 0.8114], ["La", 0.7758, 0.084, 0.6223], ["O", 0.2733, 0.7649, 0.8403], ["La", 0.5419, 0.9782, 0.9261], ["O", 0.6295, 0.6334, 0.9907], ["La", 0.06, 0.6087, 0.5296], ["O", 0.3167, 0.2577, 0.8688], ["O", 0.2213, 0.5357, 0.949], ["La", 0.9124, 0.8279, 0.8999], ["La", 0.5882, 0.5225, 0.8142], ["O", 0.8828, 0.882, 0.4518], ["O", 0.2338, 0.7786, 0.6289], ["O", 0.1016, 0.7072, 0.7809], ["La", 0.0043, 0.5126, 0.9067], ["O", 0.2104, 0.5394, 0.6884], ["O", 0.3024, 0.0855, 0.6436], ["La", 0.9264, 0.1449, 0.5203], ["O", 0.8946, 0.2519, 0.7443], ["O", 0.3775, 0.3751, 0.4463], ["Hf", 0.8383, 0.4021, 0.6114], ["O", 0.4887, 0.3035, 0.6934], ["O", 0.0517, 0.6831, 0.8715], ["La", 0.1314, 0.2124, 0.6265], ["O", 0.4644, 0.9444, 0.474], ["O", 0.7311, 0.0598, 0.955], ["O", 0.4817, 0.2487, 0.546], ["O", 0.1973, 0.496, 0.861], ["O", 0.0087, 0.8052, 0.6799], ["O", 0.7263, 0.2837, 0.6473], ["La", 0.6944, 0.3846, 0.7158], ["O", 0.822, 0.6329, 0.8785], ["O", 0.5397, 0.0092, 0.785], ["O", 0.6336, 0.7187, 0.5684]]}, "definitions": "The barrier for holes is the channel's valence edge less the insulator's, and that for electrons is the insulator's conduction edge less the channel's. By our own rule, the glass's valence edge passes over one filled level for every 20 anions, which in oxides usually puts it 0.2 to 0.7 eV under the highest, and with nitrogen can put it further. Its conduction edge passes over up to as many empty levels that are spread over fewer than ten atoms.", "run_times": ["r²SCAN and HSE06 on the channel's crystal in our DFT code (8 atoms): 40 s on 16 vCPUs (AMD EPYC).", "melt, quench and vibrations of the glass with PET-MAD, 6 runs (92 atoms): 702 to 2,034 s each on 4 vCPUs (AMD EPYC, Intel Xeon).", "r²SCAN relaxation of the glass in our DFT code, 6 runs (92 atoms): 170 to 773 s each on 16 vCPUs (AMD EPYC, Intel Xeon).", "levels of the glass in our DFT code, once with HSE06 and twice with dielectric-dependent PBE0, 6 runs (92 atoms): 469 to 843 s each on 16 vCPUs (AMD EPYC, Intel Xeon).", "melt and quench of the insulator on the channel with PET-MAD, 10 runs (206 atoms): 368 to 1,151 s each on 16 vCPUs (AMD EPYC, Intel Xeon).", "r²SCAN relaxation of the stack in our DFT code, 10 runs (206 atoms): 172 to 682 s each on 16 vCPUs (AMD EPYC, Intel Xeon)."]}